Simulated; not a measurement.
{"material": "amorphous Y₄₃Hf₂₄Zr₂₃Al₁₀ oxide", "family": "amorphous high-κ oxides", "design": {"base": "Y", "second": "Al", "second_percent": 10, "third": "Hf", "third_percent": 24, "fourth": "Zr", "fourth_percent": 23, "nitrogen": 0}, "nominal_atomic_percent": {"Al": 3.66, "Hf": 8.78, "O": 63.44, "Y": 15.72, "Zr": 8.41}, "method": "One cell of this glass, which learned potentials quenched from the melt and DFT then relaxed. One cell's values scatter about the glass's. Springs kept the hot anions from pairing. So fast a quench leaves more disorder than a real glass has, and the composition may really crystallise or unmix. VASP then calculated the cells in r²SCAN+rVV10 at one k-point, without spin. A cell counts as relaxed if no force is over 0.15 eV/Å. A learned potential proposes how the ions follow a strain or a field, and directions in which it slides are pinned. That can leave one cell's modulus a fifth too high. The moduli are Voigt's averages, an upper bound. Neighbours are counted within 1.32 times the cation's usual distance to its three nearest anions, and their means are over the cations. The mean bond length averages each kind of bond's median. The formation energy is from the elements' crystals and molecules, whose runs had their own cutoff and k-meshes, with no correction. The electrons' responses are plain r²SCAN's. The spectrum is of independent electrons on a finer mesh, with the empty bands raised by HSE06's shift. Tauc's line is fitted where α is 30,000 to 200,000 per cm, and no gap is given where it ends well below the cells' lowest transitions. The index is at 633 nm, from ε∞ in a finite field, with that spectrum's dispersion.", "check_against_measurements": {"summary": "Against measurements on dense films and bulk glasses of oxides and oxynitrides, this method's mean error, and its root-mean-square error in a change, were: density 1% low and 5% (45 cases); Young's modulus 18% low and 21% (29 cases); index 1% high and 3% (34 cases); dielectric constant κ 3% low and 37% (76 cases); Tauc gap 13% low and 23% (31 cases, and 1 with no value). Over amorphous materials of all sorts, they were 1% high and 2% for 50 bond lengths, and 1% high and 13% for 53 coordination numbers. No formation energy or thermal conductivity was compared.", "properties": {"density": {"bar": "met", "least_change_taken_as_resolved": "12%"}, "Young's modulus": {"bar": "missed, with an error in a change of 21% (23% among films), against a bar of 11% and 64% for predicting no change", "least_change_taken_as_resolved": "26%"}, "refractive index": {"bar": "missed, with an error in a change of 4.1% among films, against a bar of 3.5% and 19% for predicting no change", "least_change_taken_as_resolved": "7%"}, "dielectric constant κ": {"bar": "missed, with an error in a change of 37% (45% among films), against a bar of 15% and 90% for predicting no change", "least_change_taken_as_resolved": "57%"}, "Tauc gap": {"bar": "missed, with an error in a change of 23%, against a bar of 9% and 39% for predicting no change", "least_change_taken_as_resolved": "26%"}, "mean bond length": {"bar": "missed, with an error in a change of 2.7% among films, against a bar of 2% and 22% for predicting no change", "least_change_taken_as_resolved": "4%"}, "mean coordination number": {"bar": "missed, with an error in a change of 13% (15% among films), against a bar of 10% and 69% for predicting no change", "least_change_taken_as_resolved": "17%"}}}, "atoms_in_the_cell": {"Al": 4, "Hf": 9, "O": 64, "Y": 16, "Zr": 8}, "density_g_per_cm3": 6.027, "youngs_modulus_gpa": 131.541, "mean_coordination": 6.054, "mean_bond_length_angstrom": 2.166, "formation_energy_ev_per_atom": -3.715, "bulk_modulus_gpa": 114.657, "shear_modulus_gpa": 50.253, "failures": [], "structure_from_the_learned_potential": {"cubic_cell_side_angstrom": 11.016, "positions_angstrom": {"Al": [[1.452, 4.602, 5.793], [8.254, 7.09, 1.981], [8.828, 0.386, 6.948], [2.09, 10.66, 2.161]], "Hf": [[0.489, 6.603, 3.34], [2.227, 1.746, 7.743], [3.65, 0.716, 4.412], [10.567, 7.149, 6.357], [0.274, 10.168, 5.138], [5.706, 0.268, 7.043], [0.709, 4.816, 0.623], [7.825, 10.138, 10.125], [5.299, 2.109, 9.591]], "O": [[10.826, 4.87, 2.467], [1.423, 1.012, 1.332], [4.818, 6.425, 9.275], [2.196, 3.732, 1.521], [4.178, 0.885, 10.805], [6.201, 9.78, 0.247], [1.006, 0.964, 9.238], [0.704, 8.162, 4.809], [7.868, 8.523, 8.925], [2.352, 9.048, 9.082], [9.205, 0.183, 8.653], [4.884, 5.784, 1.437], [6.952, 3.218, 9.889], [3.092, 1.839, 6.01], [9.381, 2.419, 3.663], [8.44, 4.421, 5.858], [1.616, 0.142, 3.886], [10.801, 8.579, 10.124], [0.985, 3.259, 4.708], [1.163, 5.957, 7.214], [1.042, 3.454, 7.229], [1.747, 6.057, 9.886], [5.19, 9.279, 8.027], [1.213, 9.297, 1.502], [8.764, 7.161, 5.515], [4.376, 10.251, 5.69], [3.798, 2.517, 3.661], [10.322, 3.002, 0.914], [5.35, 5.034, 4.199], [2.57, 6.249, 3.69], [1.667, 10.465, 6.771], [5.736, 2.321, 7.553], [5.649, 1.355, 5.138], [9.895, 6.532, 8.15], [7.479, 5.842, 8.994], [3.624, 7.379, 6.783], [10.269, 9.148, 6.718], [7.884, 5.926, 0.646], [10.424, 0.714, 6.216], [3.425, 3.005, 8.768], [8.09, 5.658, 3.161], [3.192, 4.892, 5.973], [6.804, 2.88, 2.738], [6.423, 0.354, 9.131], [1.481, 6.635, 1.378], [8.517, 8.436, 0.481], [8.109, 1.846, 6.21], [6.149, 7.455, 5.511], [4.429, 8.0, 3.402], [0.905, 3.537, 10.007], [9.956, 7.531, 2.458], [10.227, 5.535, 10.486], [0.059, 5.594, 5.053], [3.535, 8.421, 0.503], [7.108, 10.817, 3.418], [3.827, 0.35, 8.157], [4.661, 3.427, 0.077], [7.463, 10.364, 6.459], [9.646, 3.396, 8.327], [9.791, 10.11, 3.825], [9.181, 0.143, 0.236], [7.228, 8.163, 2.903], [5.92, 5.11, 6.767], [3.8, 10.733, 2.601]], "Y": [[8.698, 3.942, 2.036], [10.096, 2.944, 5.807], [7.503, 3.822, 7.8], [10.035, 9.622, 1.602], [7.973, 9.055, 4.723], [5.699, 9.578, 2.301], [6.039, 5.218, 10.613], [0.188, 10.052, 8.503], [3.211, 5.555, 8.218], [2.528, 2.277, 10.944], [4.423, 9.955, 10.038], [0.632, 2.524, 2.789], [4.742, 3.739, 2.272], [10.119, 1.909, 10.044], [6.226, 7.303, 7.811], [4.743, 3.384, 5.745]], "Zr": [[1.597, 7.979, 10.694], [7.477, 1.575, 4.114], [3.311, 9.337, 7.178], [4.246, 6.604, 4.981], [8.862, 7.006, 9.977], [3.506, 7.01, 1.964], [0.046, 4.87, 8.645], [7.311, 5.756, 4.97]]}}, "structure_relaxed_by_dft": {"cubic_cell_side_angstrom": 11.045, "positions_angstrom": {"Al": [[1.455, 4.604, 5.822], [8.286, 7.115, 1.976], [8.832, 0.396, 6.978], [2.091, 10.685, 2.187]], "Hf": [[0.492, 6.616, 3.354], [2.242, 1.725, 7.751], [3.673, 0.721, 4.42], [10.588, 7.151, 6.379], [0.277, 10.182, 5.165], [5.728, 0.278, 7.056], [0.711, 4.837, 0.626], [7.855, 10.16, 10.151], [5.304, 2.109, 9.608]], "O": [[10.857, 4.878, 2.482], [1.429, 1.022, 1.366], [4.838, 6.44, 9.284], [2.203, 3.752, 1.519], [4.175, 0.876, 10.807], [6.228, 9.815, 0.248], [1.01, 0.985, 9.264], [0.684, 8.179, 4.806], [7.878, 8.546, 8.952], [2.355, 9.068, 9.099], [9.227, 0.179, 8.68], [4.887, 5.806, 1.424], [6.957, 3.237, 9.9], [3.116, 1.838, 6.021], [9.405, 2.418, 3.678], [8.46, 4.423, 5.854], [1.637, 0.105, 3.921], [10.828, 8.6, 10.155], [0.99, 3.261, 4.734], [1.158, 5.956, 7.238], [1.048, 3.447, 7.254], [1.755, 6.082, 9.917], [5.205, 9.307, 8.035], [1.217, 9.328, 1.502], [8.787, 7.184, 5.53], [4.393, 10.294, 5.704], [3.818, 2.53, 3.675], [10.348, 3.031, 0.913], [5.359, 5.059, 4.204], [2.572, 6.281, 3.699], [1.675, 10.545, 6.808], [5.737, 2.327, 7.57], [5.664, 1.366, 5.149], [9.911, 6.53, 8.167], [7.497, 5.858, 9.01], [3.632, 7.414, 6.791], [10.364, 9.142, 6.769], [7.908, 5.952, 0.64], [10.417, 0.692, 6.222], [3.431, 2.987, 8.801], [8.116, 5.686, 3.162], [3.198, 4.91, 5.989], [6.817, 2.892, 2.767], [6.437, 0.347, 9.151], [1.473, 6.662, 1.386], [8.552, 8.459, 0.476], [8.111, 1.857, 6.246], [6.171, 7.472, 5.512], [4.44, 8.021, 3.408], [0.908, 3.556, 10.042], [9.983, 7.553, 2.474], [10.261, 5.56, 10.516], [0.075, 5.603, 5.074], [3.55, 8.443, 0.504], [7.108, 10.847, 3.43], [3.847, 0.343, 8.165], [4.679, 3.419, 0.087], [7.489, 10.389, 6.471], [9.673, 3.397, 8.35], [9.822, 10.128, 3.848], [9.209, 0.147, 0.238], [7.256, 8.197, 2.888], [5.946, 5.126, 6.773], [3.81, 10.764, 2.606]], "Y": [[8.72, 3.953, 2.056], [10.121, 2.937, 5.828], [7.521, 3.838, 7.815], [10.06, 9.651, 1.615], [7.982, 9.072, 4.723], [5.707, 9.599, 2.299], [6.053, 5.232, 10.635], [0.198, 10.086, 8.545], [3.213, 5.587, 8.238], [2.533, 2.279, 10.975], [4.451, 9.965, 10.061], [0.632, 2.559, 2.799], [4.746, 3.758, 2.278], [10.145, 1.915, 10.078], [6.254, 7.326, 7.819], [4.752, 3.399, 5.754]], "Zr": [[1.598, 8.004, 10.727], [7.5, 1.578, 4.133], [3.323, 9.385, 7.199], [4.257, 6.63, 4.989], [8.889, 7.018, 9.994], [3.508, 7.031, 1.969], [0.045, 4.87, 8.671], [7.33, 5.769, 4.973]]}}, "run_times": ["melt and quench on the learned potential PET-MAD-S 1.6 (with VASP's single points, to correct its pressure), 6 runs (98 to 101 atoms): 7,860 to 15,168 s each on 4 vCPUs (AMD EPYC).", "r²SCAN+rVV10 relaxation in VASP, 6 runs (98 to 101 atoms): 376 to 578 s each on 16 vCPUs (AMD EPYC).", "r²SCAN response to a field in VASP, 4 runs (98 to 101 atoms): 1,088 to 2,977 s each on 16 vCPUs (AMD EPYC, Intel Xeon).", "r²SCAN+rVV10 force constants in VASP, 4 runs (98 to 101 atoms): 642 to 728 s each on 16 vCPUs (AMD EPYC, Intel Xeon).", "r²SCAN+rVV10 elastic constants in VASP, 6 runs (98 to 101 atoms): 696 to 1,882 s each on 16 vCPUs (AMD EPYC, Intel Xeon).", "HSE06 levels in VASP, 4 runs (98 to 101 atoms): 213 to 429 s each on 16 vCPUs (AMD EPYC, Intel Xeon).", "r²SCAN optical spectrum in VASP, 4 runs (98 to 101 atoms): 636 to 1,090 s each on 16 vCPUs (AMD EPYC, Intel Xeon)."]}